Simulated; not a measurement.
{"formula": "CaRu2P2", "space_group": "I4/mmm", "property": "optical response and colour of a metal", "method": {"name": "r²SCAN", "program": "dft", "known_error": "In our tests on 21 metals, its reflectance near 633 nm missed the measured one by 4 percentage points in the median, but by 19 to 28 in copper, TiN and AuAl₂, and in an earlier test by 38 in VN."}, "notes": ["The spectrum is that of independent particles, without local fields or spin–orbit coupling. The free electrons' damping isn't calculated, but taken as 0.1 eV. The transitions between bands are smeared by 0.1 eV, and their lifetimes, which would smooth peaks and dips, are left out.", "A reflectance is a flat surface's at normal incidence, and the colour is that of its mirror reflection in daylight. They and ε are means over polarisations. The film is free-standing and has that mean ε, and the sunlight is AM1.5G. The sphere is far smaller than the wavelength, and a value for a range is a mean over photon energy.", "The lowest plasmon is taken as the first energy at which ε₁ rises through zero with an ε₂ under 2, or under 5 if that zero is sharp. The strongest peak of energy loss can lie far higher. Over 8 eV ε₁ often grazes zero, so the plasmon can be many eV wide, and another zero could have counted. Its energy hasn't been tested against measurement."], "structure": {"cell": {"a": 4.046, "c": 9.887}, "sites": [["Ca", "2a", 0, 0, 0], ["Ru", "4d", 0, 0.5, 0.25], ["P", "4e", 0, 0, 0.365]], "relaxed_in": "r²SCAN", "starting_structure": "a calculated one from the Materials Project"}, "values": {"unscreened_plasma_energy_of_free_electrons_eV": 4.2, "least_unscreened_plasma_energy_over_polarisations_eV": 3.85, "polarisation_of_plasmon_and_onset": "along c", "lowest_plasmon_eV": 20.27, "interband_onset_eV": null, "reflectance_percent": {"450 nm": 45, "550 nm": 45, "633 nm": 44, "650 nm": 43}, "permittivity_at_633_nm": {"ε1": 6.8, "ε2": 16}, "interband_ε2": {"0.5 eV": 11, "0.75 eV": 14, "1 eV": 15, "1.25 eV": 15, "1.5 eV": 14, "2 eV": 16, "3 eV": 12, "5 eV": 11}, "colour_CIELAB": {"L*": 73, "a*": -2, "b*": 1, "C*": 2}, "sunlight_absorbed_by_an_opaque_piece_percent": 52, "daylight_through_a_10_nm_film_percent": 29, "width_of_hyperbolic_range_eV": 0.0, "absorption_of_a_small_sphere_in_water_um2_per_um3": {"400 to 700 nm": 17, "700 to 1350 nm": 7.0}, "mean_interband_ε2_from_800_to_2500_nm": 14}, "ground_state": {"method": "r²SCAN", "program": "dft", "energy_above_hull_meV_per_atom": 0, "magnetic_order": "none"}, "notes_on_the_results": {"notes": ["The free electrons' plasma energy is 4.20 eV (3.8 across c and 4.8 along c). The plasmon is given for light polarised along c, where the crystal conducts best. That polarisation's ε₁ first rises through zero at 1.77 eV, but with an ε₂ of 7.6 that is too damped to count as a plasmon. The lowest zero that is sharp, or has little loss, is the plasmon at 20.27 eV.", "Up to 8 eV, the mean ε₂ of the transitions between bands has local peaks of 16 at 2.1 eV and 11 at 5.0 eV. For light polarised along c, the ε₂ of the transitions between bands is already over 1 at 0.3 eV, the lowest energy that is looked at, so no onset is given. A clear window, in which it stays under 1 just above the plasmon, is looked for only where the plasmon lies under 5 eV.", "At 633 nm, by axis, ε is 8.6 + 19i across c and 3.3 + 8.7i along c. Depending on the polarisation, it reflects 48% across c and 34% along c, a contrast of 14 points.", "Between 0.5 and 5 eV, a small sphere of it in water absorbs with its most prominent peak at 4.10 eV, where its cross-section for each volume is 34 μm² per μm³ and ε is 0.93 + 8.1i for the polarisation that absorbs most. The sphere's plasmon needs ε₁ near −3.5 and a small ε₂.", "From 5.06 eV to 6.52 eV, ε₁ is negative for one polarisation and positive for another, and that is the widest of several such stretches. But to count as hyperbolic it has to be larger in size than ε₂ in both, and no such range is 0.05 eV wide. Within that stretch it comes nearest at 5.32 eV, where ε is −1.3 + 8.8i across c and 6.1 + 10i along c."]}, "run_times": {"this_property": ["r²SCAN single point with independent-particle optics (5 atoms, 864 k-points, 40 empty bands): 2.3 min on 4 vCPUs (Intel Xeon)."]}}